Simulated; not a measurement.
{"formula": "MgTi4Ru5", "space_group": "P4/mmm", "property": "optical response and colour of a metal", "method": {"name": "r²SCAN", "program": "dft", "known_error": "In our tests on 21 metals, its reflectance near 633 nm missed the measured one by 4 percentage points in the median, but by 19 to 28 in copper, TiN and AuAl₂, and in an earlier test by 38 in VN."}, "notes": ["The spectrum is that of independent particles, without local fields or spin–orbit coupling. The free electrons' damping isn't calculated, but taken as 0.1 eV. The transitions between bands are smeared by 0.1 eV, and their lifetimes, which would smooth peaks and dips, are left out.", "A reflectance is a flat surface's at normal incidence, and the colour is that of its mirror reflection in daylight. They and ε are means over polarisations. The film is free-standing and has that mean ε, and the sunlight is AM1.5G. The sphere is far smaller than the wavelength, and a value for a range is a mean over photon energy.", "The lowest plasmon is taken as the first energy at which ε₁ rises through zero with an ε₂ under 2, or under 5 if that zero is sharp. The strongest peak of energy loss can lie far higher. Over 8 eV ε₁ often grazes zero, so the plasmon can be many eV wide, and another zero could have counted. Its energy hasn't been tested against measurement."], "structure": {"cell": {"a": 3.069, "c": 15.442}, "sites": [["Mg", "1a", 0, 0, 0], ["Ti", "2g", 0, 0, 0.1983], ["Ti", "2g", 0, 0, 0.3995], ["Ru", "1d", 0.5, 0.5, 0.5], ["Ru", "2h", 0.5, 0.5, 0.1102], ["Ru", "2h", 0.5, 0.5, 0.3042]], "relaxed_in": "r²SCAN", "starting_structure": "a calculated one from the Alexandria database"}, "values": {"unscreened_plasma_energy_of_free_electrons_eV": 4.84, "least_unscreened_plasma_energy_over_polarisations_eV": 4.68, "polarisation_of_plasmon_and_onset": "none, as they are those of the mean ε", "lowest_plasmon_eV": 11.16, "interband_onset_eV": null, "reflectance_percent": {"450 nm": 60, "550 nm": 59, "633 nm": 55, "650 nm": 55}, "permittivity_at_633_nm": {"ε1": 22, "ε2": 29}, "interband_ε2": {"0.5 eV": 35, "0.75 eV": 16, "1 eV": 10, "1.25 eV": 11, "1.5 eV": 19, "2 eV": 30, "3 eV": 27, "5 eV": 12}, "colour_CIELAB": {"L*": 81, "a*": -1, "b*": -2, "C*": 2}, "sunlight_absorbed_by_an_opaque_piece_percent": 44, "daylight_through_a_10_nm_film_percent": 11, "width_of_hyperbolic_range_eV": 0.0, "absorption_of_a_small_sphere_in_water_um2_per_um3": {"400 to 700 nm": 7.0, "700 to 1350 nm": 4.7}, "mean_interband_ε2_from_800_to_2500_nm": 16}, "ground_state": {"method": "r²SCAN", "program": "dft", "energy_above_hull_meV_per_atom": 12, "magnetic_order": "none"}, "notes_on_the_results": {"notes": ["The free electrons' plasma energy is 4.84 eV (4.9 across c and 4.7 along c). The mean ε₁ first rises through zero at 1.04 eV, but with an ε₂ of 12 that is too damped to count as a plasmon. The lowest zero that is sharp, or has little loss, is the plasmon at 11.16 eV.", "Up to 8 eV, the mean ε₂ of the transitions between bands has a local peak of 35 at 2.5 eV. It is already over 1 at 0.3 eV, the lowest energy that is looked at, so no onset is given. A clear window, in which it stays under 1 just above the plasmon, is looked for only where the plasmon lies under 5 eV.", "At 633 nm, depending on the polarisation, it reflects 57% across c and 52% along c, a contrast of 5 points.", "Between 0.5 and 5 eV, a small sphere of it in water absorbs with its most prominent peak at 1.02 eV, where its cross-section for each volume is 8.7 μm² per μm³ and ε is −0.93 + 12i for the polarisation that absorbs most. By 5 eV that cross-section has risen further, to 38. The sphere's plasmon needs ε₁ near −3.5 and a small ε₂.", "From 2.76 eV to 3.10 eV, ε₁ is negative for one polarisation and positive for another. But to count as hyperbolic it has to be larger in size than ε₂ in both, and no such range is 0.05 eV wide. Within that stretch it comes nearest at 2.90 eV, where ε is −1.4 + 29i across c and 1.6 + 31i along c."]}, "run_times": {"this_property": ["r²SCAN single point with independent-particle optics (10 atoms, 392 k-points, 160 bands, k·p interpolation between the k-points): 96 s on 4 vCPUs (AMD EPYC)."]}}